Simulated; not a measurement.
{"formula": "MgTiO3", "space_group": "Pnma", "property": "Bader charges", "method": {"name": "r²SCAN, with Bader's analysis of the density", "program": "our DFT code", "known_error": "In our tests on over 100 crystals, our DFT code's and VASP's mean charges of an element differed by 0.01 e in the median, and by about 0.3 e at most, in perchlorates, where our DFT code's match a calculation with all the electrons."}, "notes": ["A Bader charge is not an oxidation state: in a salt it's usually smaller, and in an alloy it also counts how the atoms share the space.", "Our own script averages the atoms' charges, and gives any maximum of the density on a bond between two like atoms of a non-metal or metalloid to those atoms.", "The remaining notes are on the crystal's structure and ground state.", "The gap in r²SCAN is typically 20 to 30% too narrow, by our tests."], "caution": "The crystal's structure or ground state is in some doubt; see the notes after the results.", "values": {"mean_charges_e": {"Mg": 1.77, "Ti": 2.35, "O": -1.37}, "mean_basin_volumes_Å3": {"Mg": 4.9, "Ti": 6.7, "O": 12.5}}, "structure": {"cell": {"a": 5.272, "b": 7.402, "c": 5.039}, "sites": [["Mg", "4c", 0.0586, 0.25, 0.4874], ["Ti", "4a", 0, 0, 0], ["O", "4c", 0.4437, 0.25, 0.6256], ["O", "8d", 0.1887, 0.5663, 0.6837]], "relaxed_in": "r²SCAN", "starting_structure": "a calculated one from the Alexandria database"}, "ground_state": {"method": "r²SCAN", "program": "our DFT code", "energy_above_hull_meV_per_atom": 81, "magnetic_order": "none"}, "notes_on_the_results": {"notes": ["The remaining notes are on the crystal's structure and ground state.", "The crystal lies 81 meV per atom above another structure of this formula, a measured one (COD 9003758) in space group R-3."]}, "run_times": {"this_property": ["Our DFT code, r²SCAN single point with Bader charges (20 atoms, 200 k-points): 28 s on 4 vCPUs (AMD EPYC)."]}}